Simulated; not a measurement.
{"property": "formation energy and charge levels of a defect in a 2D semiconductor or insulator", "host": "monolayer GaSe (GaSe type)", "formula": "GaSe", "defect": "Nb on a site of Ga", "symbol": "Nb_Ga", "series": ["Atoms on a site of Ga, in monolayer GaSe, with what is put in changing", "Monolayers with Nb on the site of a cation, with the host changing"], "method": "Plane-wave PAW DFT in our DFT code, on a free-standing monolayer that repeats only in its plane, with no symmetry and no vibrations. r²SCAN+rVV10 made 98 rough relaxations in a cell of 48 sites at one k-point, from different sites, remade bonds, random moves and net spins, and from the lowest neutral shapes among 120 relaxations in a learned potential. The search had no starts from the learned potential PET-MAD. In 3,051 other cases its starts gave a neutral form over 0.1 eV (4% of a typical gap) below the other first starts' in 1.0%, and such a form of another defect in 2.4%. That test covered only neutral states. r²SCAN+rVV10 relaxed the lowest few at each charge in the main cell of 144 sites at Γ, and HSE06, which has no dispersion here, relaxed the lowest few of those, and each charge's shape at the next. r²SCAN+rVV10 also tried HSE06's lowest. rev-vdW-DF2 relaxed only r²SCAN+rVV10's lowest, or failing that HSE06's. Each of these three functionals has its own lattice, which is held. Forces were brought under 0.025 eV/Å. The charges from −2 to +2 were tried. The screened hybrid is a single point on HSE06's structure. It is r²SCAN with a share of exact exchange that follows the sheet's calculated screening, from 13% at short range to 100% at long range. Spin–orbit coupling is only in the values that name it, which are single points with any moment along the normal. Each listed charge's lowest state in the main cell was tested by our DFT code's search for lower electronic states. A charged cell is corrected to a lone defect by our own form of the dielectric-slab correction (after Komsa and others, Phys. Rev. X 4, 031044), with r²SCAN+rVV10's static polarisabilities and the far atoms' potentials.", "lab_check_and_known_error": "This kind missed its lab check for levels, sites and ionisation energies, and passed it for the type of doping. The levels were measured by tunnelling in Mo and W dichalcogenides on substrates, while these sheets are free, and are themselves uncertain by 0.1 to 0.35 eV. With spin–orbit shifts added, HSE06's one-electron levels missed 21 measured depths by 0.30 eV on average (14% of the gap, against a mark of 10%), mostly by being shallower, and ordered 87% of clearly different pairs rightly. Its charge transition levels missed 12 by 0.29 eV (15%), the screened hybrid's by 0.27 (14%), and both ordered only 55% rightly. HSE06 had the measured type of doping in 24 of 26 cases, and the site, shape or spin in 10 of 14, some of them measured on thicker crystals, and two hosts' ionisation energies missed by 3% on average. Before doubtful measurements were set aside those were 25 of 29, 10 of 15 and, for three hosts, 6%. No formation energy was checked against a measurement. In r²SCAN+rVV10, and mostly in Mo and W dichalcogenides, a cell about twice as large moved formation energies and levels by 0.02 eV on average (under 1% of the mean energy or gap), though a shallow carrier's can move by 0.2. In that functional VASP repeated 49 formation energies to 0.02 eV on average (0.7% of their mean size), and 99 levels to under 0.01 eV (0.3% of the gap). In 59 cases from across this kind, a search with three times the starts found an HSE06 state that was over 0.1 eV lower (4% of a typical gap) at 10 of 195 charges, by up to 0.85 eV, though at none in a Mo or W dichalcogenide.", "definitions": "A defect counts as named while its guests stay near their sites and no other atom leaves its own by most of a bond. Other defects of the same atoms, such as swaps, weren't searched in full. Charge transition levels are thermodynamic, between the lowest shapes and spins found at each charge, and include the weakly screened energy of charging a sheet in vacuum. Of the band gaps, only the screened hybrid's and G₀W₀'s have that energy too, so a level just beyond another method's edge (a negative depth) can be inside a free sheet's gap. The screened hybrid's depths can be a few tenths of an eV too large, as its gap is mostly wider than G₀W₀'s and lacks spin–orbit coupling. A substrate or a dielectric would narrow the gap, and make donors and acceptors shallower. A carrier spreads over the cell if its mean weight on the outer half of the atoms is over 60% of that on all. A charge that is only such a carrier isn't counted, and a method that doesn't hold a charge has no value for its levels. A defect that is positive at mid-gap acts as a donor, and one that is negative as an acceptor, while a neutral one may still be a deep trap. There two charges are given where a level lies within 0.1 eV, and a neutral defect's spread carrier counts as given up. The screening length is 2π times the in-plane polarisability. One-electron levels are Kohn–Sham eigenvalues above that method's valence band, aligned by the far atoms with no charge correction. They're among the ten bands on either side of the last filled one, less those that spread over the cell. Without spin or spin–orbit coupling each holds two electrons. HSE06's solid reservoirs have r²SCAN+rVV10's cells, which are scaled to its own minimum unless they hold layers, chains or molecules. In a limit that is rich in one of the host's elements, the monolayer sets the other's, and no further compound is considered. A method in which the monolayer is unstable against its elements has no such limits. Heights count from the bent sheet, and nearest atoms are in Å from the defect's middle, with z along the normal. Moments are Hirshfeld's. A small v is a vacancy.", "notes": ["In the screened hybrid the charge -2 is stable over less than 0.15 eV, which is within the method's error."], "host_values": {"lattice_constants_Å": {"HSE06": [3.776], "r²SCAN+rVV10": [3.751], "rev-vdW-DF2": [3.793]}, "bonds_in_HSE06_Å": {"Ga–Ga": [2.46], "Ga–Se": [2.47]}, "band_gap_eV": {"HSE06": 2.85, "screened hybrid": 3.74, "r²SCAN+rVV10": 2.59, "rev-vdW-DF2": 1.86, "r²SCAN+rVV10 with spin–orbit coupling": 2.57, "G₀W₀ from r²SCAN, on HSE06's structure": 3.68}, "valence_band_from_the_vacuum_eV": {"HSE06": -6.31, "screened hybrid": -6.79, "r²SCAN+rVV10": -6.08, "rev-vdW-DF2": -6.02, "r²SCAN+rVV10 with spin–orbit coupling": -6.06}, "static_screening_length_in_r²SCAN+rVV10_Å": 37.5, "carriers_trapped_by_the_perfect_sheet": {"about": "In the same cells and methods, the sheet with no defect was searched for a pair of holes or of electrons that traps itself, from joined atoms and broken bonds, and in HSE06 for a single carrier, from a few distortions. A positive depth means that they are lower trapped than in the band, and a negative one that the state is metastable. No barrier to trapping was calculated, and none of this was checked against a measurement.", "states": [{"carriers": "two electrons", "structure_in_HSE06": "One Ga lies 0.44 Å inwards and 0.91 Å sideways from a site of Ga, with 2 Ga at 2.42 and 2.65 Å and 2 Se at 2.49 Å. From it, that site's other neighbours are 1 Se at 3.48 Å. One Ga lies 0.45 Å inwards and 0.92 Å sideways from a site of Ga, with 2 Ga at 2.42 and 2.65 Å and 2 Se at 2.48 and 2.50 Å. From it, that site's other neighbours are 1 Se at 3.50 Å. Those two sites are 4.51 Å apart.", "transition": "(0/-2)", "below_the_conduction_band_eV": {"HSE06": -0.55, "screened hybrid": -0.11, "r²SCAN+rVV10": -0.57}}, {"carriers": "a hole", "structure_in_HSE06": "No bond is made or broken. The largest moment is 0.08 μB, on Se.", "transition": "(+1/0)", "above_the_valence_band_eV": {"HSE06": -0.27, "screened hybrid": 0.17}}, {"carriers": "two holes", "structure_in_HSE06": "Of the host's atoms, these have drawn apart: Ga–Ga from 2.46 to 4.26 Å.", "transition": "(+2/0)", "above_the_valence_band_eV": {"HSE06": -0.57, "screened hybrid": -0.21, "r²SCAN+rVV10": -0.91}}]}, "formation_energy_eV_per_formula_unit": {"HSE06": -1.42, "r²SCAN+rVV10": -1.26, "rev-vdW-DF2": -1.06}}, "formation_energy_when_neutral_eV": {"from bcc Nb and solid Ga (Cmce)": {"HSE06": 1.8, "r²SCAN+rVV10": 1.94, "rev-vdW-DF2": 2.15}, "on the two limits": "They are lower bounds, since a guest's own compounds with the host's elements may form first, which can raise them by several eV.", "Ga-rich, with Nb from bcc Nb": {"HSE06": 1.8, "r²SCAN+rVV10": 1.94, "rev-vdW-DF2": 2.15}, "Se-rich, with Nb from bcc Nb": {"HSE06": 0.38, "r²SCAN+rVV10": 0.68, "rev-vdW-DF2": 1.1}}, "charge_with_the_Fermi_level_at_mid_gap": {"HSE06": "0", "screened hybrid": "0", "r²SCAN+rVV10": "0", "rev-vdW-DF2": "0"}, "charges_stable_within_the_gap": {"HSE06": [1, 0, -1], "screened hybrid": [1, 0, -1, -2]}, "charge_transition_levels": [{"transition": "(+2/+1)", "from_the_vacuum_eV": {"HSE06": -6.75, "screened hybrid": -6.85, "r²SCAN+rVV10": -6.68, "rev-vdW-DF2": -6.49, "r²SCAN+rVV10 with spin–orbit coupling": -6.67}, "above_the_valence_band_eV": {"HSE06": -0.44, "screened hybrid": -0.06, "r²SCAN+rVV10": -0.6, "rev-vdW-DF2": -0.47, "r²SCAN+rVV10 with spin–orbit coupling": -0.62}, "below_the_conduction_band_eV": {"HSE06": 3.29, "screened hybrid": 3.79, "r²SCAN+rVV10": 3.19, "rev-vdW-DF2": 2.33, "r²SCAN+rVV10 with spin–orbit coupling": 3.18}, "notes_on_the_results": {"caution": ["In HSE06 and the screened hybrid the perfect sheet's own level for trapped holes is deeper than this one or within 0.2 eV of it, so in this step the defect holds them little better, if at all."]}}, {"transition": "(+1/0)", "from_the_vacuum_eV": {"HSE06": -5.74, "screened hybrid": -5.85, "r²SCAN+rVV10": -5.69, "rev-vdW-DF2": -5.54, "r²SCAN+rVV10 with spin–orbit coupling": -5.68}, "above_the_valence_band_eV": {"HSE06": 0.57, "screened hybrid": 0.94, "r²SCAN+rVV10": 0.39, "rev-vdW-DF2": 0.48, "r²SCAN+rVV10 with spin–orbit coupling": 0.38}, "below_the_conduction_band_eV": {"HSE06": 2.28, "screened hybrid": 2.79, "r²SCAN+rVV10": 2.2, "rev-vdW-DF2": 1.38, "r²SCAN+rVV10 with spin–orbit coupling": 2.19}}, {"transition": "(0/-1)", "from_the_vacuum_eV": {"HSE06": -3.87, "screened hybrid": -3.9, "r²SCAN+rVV10": -3.84, "rev-vdW-DF2": -4.01, "r²SCAN+rVV10 with spin–orbit coupling": -3.84}, "above_the_valence_band_eV": {"HSE06": 2.44, "screened hybrid": 2.9, "r²SCAN+rVV10": 2.24, "rev-vdW-DF2": 2.01, "r²SCAN+rVV10 with spin–orbit coupling": 2.22}, "below_the_conduction_band_eV": {"HSE06": 0.4, "screened hybrid": 0.84, "r²SCAN+rVV10": 0.35, "rev-vdW-DF2": -0.15, "r²SCAN+rVV10 with spin–orbit coupling": 0.35}}, {"transition": "(-1/-2)", "caution": "Some of these results are doubtful; see the notes after them.", "from_the_vacuum_eV": {"HSE06": -3.14, "screened hybrid": -3.09, "r²SCAN+rVV10": -3.24, "rev-vdW-DF2": -3.67, "r²SCAN+rVV10 with spin–orbit coupling": -3.24}, "above_the_valence_band_eV": {"HSE06": 3.17, "screened hybrid": 3.7, "r²SCAN+rVV10": 2.84, "rev-vdW-DF2": 2.34, "r²SCAN+rVV10 with spin–orbit coupling": 2.82}, "below_the_conduction_band_eV": {"HSE06": -0.32, "screened hybrid": 0.03, "r²SCAN+rVV10": -0.25, "rev-vdW-DF2": -0.48, "r²SCAN+rVV10 with spin–orbit coupling": -0.25}, "notes_on_the_results": {"caution": ["In the screened hybrid the perfect sheet's own level for trapped electrons is deeper than this one or within 0.2 eV of it, so in this step the defect holds them little better, if at all. At the charge -2 the same atoms were 0.5 eV lower as another defect, in r²SCAN+rVV10's rough search, though against the neutral state the counted one then gained most of that in the main cell."]}}], "agreement_of_the_methods": "HSE06, r²SCAN+rVV10 and rev-vdW-DF2 agree on the sign of the formation energy from the elements, and span 0.35 eV, or 16% of the largest. HSE06, screened hybrid, r²SCAN+rVV10 and rev-vdW-DF2 agree on its charge at mid-gap. From the vacuum, the 4 functionals' (+2/+1) levels span 0.36 eV, or 13% of HSE06's gap. From the vacuum, the 4 functionals' (+1/0) levels span 0.31 eV, or 11% of HSE06's gap. From the vacuum, the 4 functionals' (0/-1) levels span 0.17 eV, or 6% of HSE06's gap. From the vacuum, the 4 functionals' (-1/-2) levels span 0.58 eV, or 20% of HSE06's gap.", "states": [{"charge": 2, "method": "HSE06", "net_spin_μB": 0, "structure": "One Nb lies 0.44 Å outwards from a site of Ga, with 3 Se at 2.38 Å and 1 Ga at 2.71 Å.", "Bader_charges_e": ["Nb +1.49"], "one_electron_levels_in_the_gap_eV": {"HSE06": ["1.17 (×2): empty, 54% on Nb, 27% on Se, 19% on Ga", "1.85 (×2): empty, 41% on Nb, 37% on Se, 22% on Ga", "2.42: empty, 38% on Se, 32% on Ga, 30% on Nb"], "r²SCAN+rVV10 with spin–orbit coupling": ["0.62 (×4): empty", "1.39 (×4): empty", "1.97 (×2): empty", "2.50 (×4): empty"]}, "charge_correction_eV": 2.91, "nearest_atoms": ["Nb 0.00 0.00 1.68", "Ga 0.00 0.00 -1.04", "Se 1.99 -1.15 2.28", "Se 0.00 2.30 2.29", "Se -1.99 -1.15 2.29"]}, {"charge": 1, "method": "HSE06", "net_spin_μB": 1, "structure": "One Nb lies 0.39 Å outwards from a site of Ga, with 3 Se at 2.42 and 2.46 (×2) Å and 1 Ga at 2.70 Å.", "largest_moments_μB": ["Nb 0.84"], "Bader_charges_e": ["Nb +1.41"], "one_electron_levels_in_the_gap_eV": {"HSE06": ["0.09: up, filled, 44% on Nb, 36% on Se, 20% on Ga", "1.40: up, empty, 57% on Nb, 25% on Se, 18% on Ga", "2.06: up, empty, 40% on Nb, 35% on Se, 25% on Ga", "2.10: up, empty, 42% on Nb, 34% on Se, 24% on Ga", "2.58: up, empty, 38% on Se, 32% on Ga, 29% on Nb", "1.76: down, empty, 56% on Nb, 24% on Se, 20% on Ga", "2.27 (×2): down, empty, 44% on Nb, 30% on Se, 27% on Ga", "2.31: down, empty, 37% on Nb, 35% on Se, 28% on Ga", "2.71: down, empty, 43% on Se, 38% on Ga, 19% on Nb"], "r²SCAN+rVV10 with spin–orbit coupling": ["0.28: filled", "0.83: empty", "1.23: empty", "1.61: empty", "1.65: empty", "1.75: empty", "1.80: empty", "1.87: empty", "2.18: empty", "2.29: empty"]}, "charge_correction_eV": 0.73, "nearest_atoms": ["Nb 0.00 0.00 1.64", "Ga -0.02 0.00 -1.05", "Se 2.00 -1.17 2.34", "Se -0.06 2.32 2.45", "Se -2.04 -1.12 2.46"], "next_states_found": [{"higher_by_eV": {"HSE06": 0.24}, "net_spin_μB": 1, "structure": "One Se lies 1.18 Å inwards and 0.32 Å sideways from a site of Se, with 3 Ga at 2.52 and 2.54 (×2) Å and 1 Nb at 2.82 Å. One Nb lies 0.23 Å sideways from a site of Ga, with 4 Se at 2.49 (×2), 2.54 and 2.82 Å and 1 Ga at 2.62 Å. Those two sites are 4.22 Å apart. The sheet bends by 0.3 Å across the cell."}]}, {"charge": 0, "method": "HSE06", "net_spin_μB": 2, "structure": "One Nb lies 0.38 Å outwards from a site of Ga, with 3 Se at 2.52 Å and 1 Ga at 2.69 Å.", "largest_moments_μB": ["Nb 1.62"], "Bader_charges_e": ["Nb +1.28"], "one_electron_levels_in_the_gap_eV": {"HSE06": ["0.48 (×2): up, filled, 57% on Nb, 27% on Se, 16% on Ga", "2.45 (×2): up, empty, 37% on Nb, 32% on Se, 31% on Ga", "2.75 (×2): down, empty, 41% on Ga, 33% on Se, 26% on Nb"], "r²SCAN+rVV10 with spin–orbit coupling": ["0.69 (×2): filled", "2.00 (×2): empty", "2.28 (×2): empty", "2.39 (×2): empty", "2.46: empty"]}, "nearest_atoms": ["Nb 0.00 0.00 1.66", "Ga 0.00 0.00 -1.03", "Se 2.05 -1.18 2.53", "Se 0.00 2.37 2.53", "Se -2.05 -1.18 2.53", "Ga -1.91 3.31 1.25", "Ga 1.91 3.31 1.24", "Ga -1.92 -3.31 1.24", "Ga -3.82 0.00 1.24"]}, {"charge": -1, "method": "HSE06", "net_spin_μB": 3, "structure": "One Nb lies 0.42 Å outwards and 0.31 Å sideways from a site of Ga, with 3 Se at 2.54 and 2.59 (×2) Å and 1 Ga at 2.64 Å.", "largest_moments_μB": ["Nb 2.12", "Ga 0.13", "Se 0.08", "Se 0.08", "Se 0.06"], "Bader_charges_e": ["Nb +1.09"], "one_electron_levels_in_the_gap_eV": {"HSE06": ["0.05 (×2): up, filled, 64% on Se, 36% on Ga", "0.94: up, filled, 61% on Nb, 22% on Se, 17% on Ga", "0.97: up, filled, 64% on Nb, 23% on Se, 13% on Ga", "1.68: up, filled, 43% on Nb, 32% on Se, 25% on Ga", "2.81: up, empty, 39% on Ga, 35% on Se, 27% on Nb", "0.03: down, filled, 61% on Se, 36% on Ga", "0.07: down, filled, 64% on Se, 36% on Ga", "0.13: down, filled, 51% on Se, 35% on Ga, 13% on Nb"], "r²SCAN+rVV10 with spin–orbit coupling": ["0.03 (×2): filled", "0.06 (×2): filled", "0.13: filled", "1.07: filled", "1.17: filled", "1.67: filled", "2.40: empty", "2.50: empty", "2.56: empty"]}, "charge_correction_eV": 0.72, "nearest_atoms": ["Nb 0.00 0.00 1.74", "Ga -0.26 0.15 -0.89", "Se 2.00 -1.15 2.80", "Se -0.31 2.45 2.50", "Se -2.28 -0.96 2.50", "Ga 3.50 0.13 1.29", "Ga 1.64 -3.10 1.30", "Ga 1.58 3.42 1.29", "Ga -2.18 -3.08 1.29", "Ga -2.15 3.42 1.26", "Ga -4.05 0.15 1.26"], "next_states_found": [{"higher_by_eV": {"HSE06": 0.04}, "net_spin_μB": 3, "structure": "One Nb lies 0.40 Å outwards and 0.13 Å sideways from a site of Ga, with 3 Se at 2.58 Å and 1 Ga at 2.64 Å."}, {"higher_by_eV": {"HSE06": 0.37}, "net_spin_μB": 1, "structure": "One Nb lies 0.51 Å outwards and 0.64 Å sideways from a site of Ga, with 3 Se at 2.38, 2.54 and 2.65 Å and 3 Ga at 2.74, 2.79 and 3.37 Å. Of the host's atoms, these have drawn apart: Ga–Se from 2.47 to 3.14 Å. The sheet bends by 0.1 Å across the cell."}]}, {"charge": -2, "method": "HSE06", "net_spin_μB": 2, "structure": "One Se lies 1.17 Å outwards and 0.55 Å sideways from a site of Se, with 1 Nb at 2.38 Å and 1 Ga at 2.61 Å. From it, that site's other neighbours are 1 Ga at 3.31 Å. One Nb lies 0.68 Å outwards and 0.78 Å sideways from a site of Ga, with 3 Se at 2.38, 2.65 and 2.68 Å and 3 Ga at 2.76 (×2) and 2.97 Å. Those two sites are 2.47 Å apart.", "largest_moments_μB": ["Nb 1.45", "Ga 0.11", "Ga 0.07", "Se 0.06"], "Bader_charges_e": ["Se -0.76", "Nb +1.18"], "one_electron_levels_in_the_gap_eV": {"HSE06": ["0.19: up, filled, 64% on Se, 36% on Ga", "0.34: up, filled, 57% on Se, 35% on Ga, 8% on Nb", "0.94: up, filled, 41% on Ga, 33% on Se, 26% on Nb", "1.02: up, filled, 61% on Nb, 23% on Se, 16% on Ga", "1.30: up, filled, 38% on Se, 33% on Nb, 28% on Ga", "0.21: down, filled, 64% on Se, 36% on Ga", "0.45: down, filled, 56% on Se, 37% on Ga, 7% on Nb", "1.17: down, filled, 46% on Ga, 38% on Se, 16% on Nb", "2.65: down, empty, 43% on Ga, 37% on Se, 21% on Nb"], "r²SCAN+rVV10 with spin–orbit coupling": ["0.20 (×2): filled", "0.37: filled", "0.45: filled", "0.92: filled", "1.09: filled", "1.14: filled", "1.28: filled", "2.08: empty"]}, "charge_correction_eV": 2.96, "nearest_atoms": ["Se 0.41 -0.60 3.60", "Nb -0.81 0.65 1.99", "Ga -1.23 0.93 -0.74", "Ga 1.77 1.13 1.12", "Ga 0.30 -2.04 1.43", "Se -1.39 3.21 2.41", "Se -3.36 -0.06 2.43", "Se 2.27 -3.33 2.35", "Se 3.95 0.02 2.27", "Se -1.53 -3.42 2.43", "Ga -3.30 4.24 1.29", "Ga -5.21 1.02 1.29", "Ga -3.38 -2.22 1.32", "Ga 0.44 4.33 1.25"], "next_states_found": [{"higher_by_eV": {"HSE06": 0.39}, "net_spin_μB": 4, "structure": "One Nb lies 0.30 Å outwards and 0.36 Å sideways from a site of Ga, with 3 Se at 2.60 (×2) and 2.67 Å and 2 Ga at 2.63 and 3.00 Å."}, {"higher_by_eV": {"HSE06": 0.39}, "net_spin_μB": 4, "structure": "One Nb lies 0.31 Å outwards and 0.18 Å sideways from a site of Ga, with 3 Se at 2.60 (×2) and 2.64 Å and 1 Ga at 2.61 Å."}]}], "lowest_neutral_shapes_of_the_search": [{"method": "r²SCAN+rVV10, roughly, in the small cell", "above_the_lowest_eV": 0.0, "net_spin_μB": 2, "structure": "One Nb lies 0.36 Å outwards from a site of Ga, with 3 Se at 2.52 Å and 1 Ga at 2.66 Å."}, {"method": "r²SCAN+rVV10, roughly, in the small cell", "above_the_lowest_eV": 0.49, "net_spin_μB": 2, "structure": "One Nb lies 0.19 Å inwards and 0.43 Å sideways from a site of Ga, with 4 Se at 2.57 (×3) and 2.81 Å and 1 Ga at 2.61 Å. The sheet bends by 0.2 Å across the cell."}, {"method": "r²SCAN+rVV10, roughly, in the small cell", "above_the_lowest_eV": 0.82, "net_spin_μB": 2, "structure": "One Ga lies 0.20 Å outwards and 0.98 Å sideways from a site of Ga, with 3 Se at 2.29 and 2.65 (×2) Å and 1 Nb at 2.46 Å. One Nb lies 0.76 Å inwards and 0.52 Å sideways from a site of Ga, with 1 Ga at 2.46 Å and 5 Se at 2.65 (×2), 2.75 and 2.94 (×2) Å. Those two sites are 2.44 Å apart, one above the other. The sheet bends by 0.2 Å across the cell."}, {"method": "r²SCAN+rVV10, roughly, in the small cell", "above_the_lowest_eV": 0.86, "net_spin_μB": 0, "structure": "One Nb lies 0.42 Å outwards and 0.32 Å sideways from a site of Ga, with 3 Se at 2.45 (×2) and 2.56 Å and 1 Ga at 2.62 Å."}], "run_times": ["r²SCAN+rVV10 single point in our DFT code (48 atoms): 17 s on 4 vCPUs (AMD EPYC).", "r²SCAN+rVV10 rough relaxations of the search, up to eight in turn, in our DFT code, 22 runs (48 atoms): 90 to 2,241 s each on 4 vCPUs (AMD EPYC 9755).", "relaxations with a learned potential, and not DFT (48 atoms): 7 s on one shared H100.", "r²SCAN+rVV10 single point in our DFT code, 7 runs (144 atoms): 64 to 374 s each on 16 vCPUs (AMD EPYC, AMD EPYC 9755, Intel Xeon 6975P-C).", "r²SCAN+rVV10 relaxation in our DFT code, 15 runs (144 atoms): 235 to 837 s each on 16 vCPUs (AMD EPYC 9755, Intel Xeon 6975P-C).", "HSE06 single point in our DFT code (144 atoms): 14 s on one H200.", "HSE06 relaxation in our DFT code, 18 runs (144 atoms): 17 to 58 s each on one H100.", "HSE06 search for a lower electronic state in our DFT code, 5 runs (144 atoms): 56 to 98 s each on one H100.", "r²SCAN+rVV10 search for a lower electronic state in our DFT code, 5 runs (144 atoms): 567 to 1,206 s each on 16 vCPUs (AMD EPYC 9755).", "screened hybrid single point in our DFT code (144 atoms): 48 s on one H200.", "screened hybrid single point with a search for a lower electronic state in our DFT code, 5 runs (144 atoms): 95 to 249 s each on one H100.", "rev-vdW-DF2 single point in our DFT code (144 atoms): 47 s on 16 vCPUs (AMD EPYC).", "rev-vdW-DF2 relaxation with a search for a lower electronic state in our DFT code, 5 runs (144 atoms): 209 to 875 s each on 16 vCPUs (AMD EPYC 9755).", "r²SCAN+rVV10 spin–orbit single point in our DFT code (144 atoms): 16 s on one H200.", "r²SCAN+rVV10 spin–orbit single point with a search for a lower electronic state in our DFT code, 5 runs (144 atoms): 27 to 77 s each on one H100."]}